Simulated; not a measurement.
{"formula": "C16H14Cl2N2O2", "space_group": "P-1", "property": "refractive index and optical absorption", "method": {"name": "r²SCAN+rVV10 by independent particles, moved to HSE06's gap, without excitons, local fields, phonons or spin–orbit coupling", "program": "dft", "known_error": "In our tests on three crystals of molecules or rare-gas atoms the refractive index was 6 to 9% too high, partly because their relaxed cells are denser than the measured ones."}, "notes": ["Local fields, which are strong in a molecule or a molecular ion, would lower the index most along its bonds, and can halve the birefringence, though they hardly changed a carbonate's.", "The onsets rest on HSE06's gap, which is too narrow in such crystals, and leave out excitons, which lower a real edge and so take back much of that error, or reverse it. In our two tests, that gap lay 0.3 and 0.4 eV above the measured edge of absorption.", "Coordinates of k are in the reciprocal axes of the conventional cell.", "The remaining notes are on the crystal's structure and ground state.", "In a crystal of molecules, the gap in r²SCAN+rVV10 was typically 35 to 45% narrower than by G₀W₀ in our tests."], "values": {"refractive_index_at_long_wavelengths": 1.96, "electronic_permittivity": 3.86, "refractive_index_at_589_nm": 2.16, "refractive_index_at_589_nm_by_polarisation": {"at 26° from a": 1.56, "at 27° from b": 2.02, "at 8° from c": 2.73}, "birefringence_at_long_wavelengths": 0.81, "birefringence_at_589_nm": 1.171, "abbe_number": null, "onset_of_direct_absorption_at_1_per_μm_eV": 2.73, "onset_above_band_gap_eV": 0.1, "onset_of_direct_absorption_at_10_per_μm_eV": 2.76, "direct_absorption_at_589_nm_per_μm": 0, "efficiency_of_an_ideal_solar_cell_0.5_μm_thick_by_direct_absorption_percent": 6.6}, "structure": {"cell": {"a": 3.752, "b": 6.121, "c": 15.048, "alpha": 90.34, "beta": 88.77, "gamma": 88.62}, "sites": [["C", "2i", 0.0173, 0.2757, 0.1889], ["C", "2i", 0.016, 0.3343, 0.2787], ["C", "2i", 0.1153, 0.5819, 0.8737], ["C", "2i", 0.1332, 0.4602, 0.6929], ["C", "2i", 0.1509, 0.3986, 0.5995], ["C", "2i", 0.2496, 0.3773, 0.8465], ["C", "2i", 0.262, 0.3164, 0.7583], ["C", "2i", 0.3355, 0.1927, 0.5686], ["H", "2i", 0.1281, 0.1172, 0.1692], ["H", "2i", 0.1144, 0.6286, 0.9432], ["H", "2i", 0.1356, 0.268, 0.3962], ["H", "2i", 0.1389, 0.0681, 0.5559], ["H", "2i", 0.3691, 0.1563, 0.74], ["H", "2i", 0.4815, 0.2216, 0.5067], ["H", "2i", 0.4822, 0.8736, 0.3828], ["O", "2i", 0.1567, 0.1919, 0.3361], ["N", "2i", 0.0056, 0.4684, 0.4564], ["Cl", "2i", 0.4078, 0.1965, 0.9262]], "relaxed_in": "r²SCAN+rVV10", "starting_structure": "a measured one from the Crystallography Open Database"}, "ground_state": {"method": "r²SCAN+rVV10", "program": "dft", "energy_above_hull_meV_per_atom": 289, "magnetic_order": "none"}, "notes_on_the_results": {"notes": ["Every transition is moved up by 0.68 eV, which makes the least direct gap 2.73 eV, as in HSE06. The band gap in HSE06 is 2.64 eV, and without phonons nothing is absorbed between the two.", "The transition across r²SCAN+rVV10's least direct gap, at the zone-boundary point k = (0.5, 0.5, 0), is weak: its Kane energy 2|p|²/m is 0.78 eV, as a mean over polarisations. The first transition at that point whose mean Kane energy is 1 eV or more lies 1.19 eV higher. But absorption is strong just above that gap, so the transition across the least direct gap doesn't describe the edge.", "Some polarisation reaches 1 per μm at 2.73 eV, and each has done so by 3.71 eV. But they don't all reach it at once until 4.96 eV.", "Up to 10 eV, the mean ε₂, smoothed by 0.1 eV, has 6 peaks, of which the lowest in energy and the most prominent are 6.0 at 3.0 eV, 4.7 at 3.8 eV, 2.9 at 5.4 eV and 2.1 at 6.5 eV.", "The mean index rises by 0.3252 from 656 to 486 nm, for an Abbe number of 3.6, which doesn't count, since the crystal absorbs at or near those wavelengths.", "Sunlight (AM1.5G) offers 4.6 mA/cm² above the band gap of 2.64 eV, of which a film 500 nm thick on a mirror, with no reflection at its front, absorbs 3.1 by direct transitions. With only the radiative loss of a perfect absorber with that gap, a film's efficiency would be 6.6%.", "The remaining notes are on the crystal's structure and ground state.", "Its volume ends 7% smaller than in the measured structure from which it began. The calculation leaves out thermal and zero-point expansion."]}, "run_times": {"this_property": ["HSE06 single point with band energies (36 atoms, 24 k-points, bands at 5 k-points): 22 s on 16 vCPUs (AMD EPYC).", "r²SCAN+rVV10 single point with independent-particle optics (36 atoms, 48 k-points, 12-point k-mesh for the optics, 143 bands, k·p interpolation between the k-points): 16 s on 16 vCPUs (AMD EPYC).", "r²SCAN+rVV10 single point with independent-particle optics (36 atoms, 48 k-points, 1 k-point for the optics, 47 empty bands): 16 s on 16 vCPUs (AMD EPYC).", "Together these used 14 vCPU-minutes."]}}